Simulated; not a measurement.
{"formula": "MnAlIrO6", "space_group": "P-31c", "property": "relaxed structure and formation energy", "method": {"name": "r²SCAN+U (U = 1.7 eV on Mn)", "program": "our DFT code", "known_error": "On oxides and halides with a U in our tests, it missed measured formation enthalpies by 0.03 eV per atom and volumes by 1% on average. Its competing phases and elements may have used any of our builds. Put on one zero, their energies agreed within 0.13 meV per atom in nine of ten, but about one magnetic run in fifty ended in another state."}, "notes": ["A learned potential took the relaxation's first steps, and DFT finished it. No distortion of lower symmetry was looked for, except any that an order of spins or orbitals brings, so the crystal may be unstable against one.", "The values with spin–orbit coupling rest on a further run, with no atom moved and the spins started along c. All the others leave it out. In our tests on six compounds, our DFT code and VASP differed by 0.01 eV per atom on average in the coupling's effect on the formation energy.", "The hull is built from a list of measured and predicted phases of these elements, in the same method. Most of those were relaxed by a learned potential and then loosely by DFT, which in a few left the potential's cell as it was.", "The energies of the metals with a U, and of O₂, F₂ and Cl₂, each have a shift that is fitted to measured formation enthalpies.", "The states at the Fermi level are averaged over about 0.1 eV.", "The formation energy is relative to Mn's fitted energy, fcc Al, fcc Ir and O₂'s fitted energy.", "Our list of phases has no other structure of this formula, so none was compared.", "The magnetic orders were compared without spin–orbit coupling, which is strong on Ir, and can change which is lowest.", "r²SCAN+U can choose the wrong magnetic order, or give one to a crystal that really has none."], "caution": "Some of these results are doubtful; see the notes after them.", "values": {"formation_energy_eV_per_atom": -1.809, "energy_above_hull_meV_per_atom": 121, "band_gap_eV": 0.0, "states_at_fermi_level_per_eV_per_atom": 0.26, "unenhanced_sommerfeld_coefficient_mJ_per_K2_per_mol_of_atoms": 0.6, "density_g_per_cm3": 7.16, "volume_Å3_per_atom": 9.54, "magnetic_order": "ferrimagnetic", "kind_of_order_is_decided_in_this_method": true, "net_moment_μB_per_formula_unit": 1.0, "formation_energy_with_spin_orbit_eV_per_atom": -1.821, "band_gap_with_spin_orbit_eV": 0.0, "states_at_fermi_level_with_spin_orbit_per_eV_per_atom": 0.25, "dimensions_of_bonding": 3, "is_polar": false, "nearest_neighbours_Å": {"Al–O": 1.88, "Ir–O": 1.94, "Mn–O": 1.96}, "neighbours": {"Mn": "6 O at 1.96 Å [MnO₆ octahedron]", "Al": "6 O at 1.88 Å [AlO₆ octahedron]", "Ir": "6 O at 1.94 Å [IrO₆ octahedron, angles 84 to 94°]", "O": "1 Al at 1.88 Å, 1 Ir at 1.94 Å and 1 Mn at 1.96 Å"}, "shortest_distances_of_other_pairs_Å": {"Al–Ir": 2.8, "Mn–Al": 3.5, "Mn–Ir": 3.5}, "lowest_mixture_of_other_formulas": [{"formula": "AlIrO4", "space_group": "I4_1md", "share_of_atoms": 0.667, "formation_energy_eV_per_atom": -1.977, "structure_is_from": "Alexandria"}, {"formula": "MnO2", "space_group": "P4_2/mnm", "share_of_atoms": 0.333, "formation_energy_eV_per_atom": -1.836, "structure_is_from": "the Materials Project"}], "energy_above_that_mixture_meV_per_atom": 121}, "structure": {"cell": {"a": 4.855, "c": 8.414}, "sites": [["Mn", "2b", 0, 0, 0], ["Al", "2c", "1/3", "2/3", 0.25], ["Ir", "2d", "2/3", "1/3", 0.25], ["O", "12i", 0.0103, 0.3425, 0.1271]], "relaxed_in": "r²SCAN+U (U = 1.7 eV on Mn)", "before_relaxation": {"source": "a calculated one from the Alexandria database", "space_group": "P-31c", "cell": {"a": 4.973, "c": 8.785}, "sites": [["Mn", "2b", 0, 0, 0], ["Al", "2c", "1/3", "2/3", 0.25], ["Ir", "2d", "2/3", "1/3", 0.25], ["O", "12i", 0.0062, 0.3524, 0.1319]]}}, "notes_on_the_results": {"notes": ["Through its 6 O, Mn shares corners with 6 Al and 6 Ir. Through its 6 O, Al shares edges with 3 Ir, and corners with 6 Mn. Through its 6 O, Ir shares edges with 3 Al, and corners with 6 Mn.", "Occupations of the d shells' natural orbitals, out of 1 for each spin, with U = 1.7 eV on Mn: Mn, majority 0.99 × 3, 0.58 × 2 and minority 0.26 × 2, 0.12, 0.09 × 2.", "The electrons with a U may settle in several states, and this is the lowest that a search found in this cell.", "It has no gap, as the valence and conduction bands overlap, by at least 0.36 eV.", "With spin–orbit coupling it has no gap, as the valence and conduction bands, of both spins together, overlap by at least 0.31 eV. Without it there is none, as they overlap by at least 0.36 eV. The two overlaps come from different k-points, so a change in them needn't all be the coupling's.", "The crystal comes out as a metal with its U, which suits insulators: a U favours moments, and an order of charges or orbitals that would open a gap can be missed."]}, "run_times": {"relaxation_and_ground_state": ["The learned potential PET-OMat, first guess at the structure, which DFT may not use (18 atoms): 13 s on 4 vCPUs (AMD EPYC).", "Our DFT code, r²SCAN+U single point (18 atoms, 75 k-points, spin-polarised): 1.9 min on 4 vCPUs (AMD EPYC).", "Our DFT code, r²SCAN+U search for the lowest filling of the orbitals, 3 runs (spin-polarised, light settings): from 11 s (18 atoms, 18 k-points) to 41 s (36 atoms, 12 k-points) on 4 vCPUs, summing to 67 s.", "Our DFT code, r²SCAN+U single point, 17 runs (18 atoms): from 10 s (48 k-points, spin-polarised, light settings) to 33 s (196 k-points, spin-polarised, light settings) on 4 vCPUs, summing to 5.5 min.", "Our DFT code, r²SCAN+U single point, 16 runs (spin-polarised): from 10 s (36 atoms, 24 k-points) to 82 s (36 atoms, 300 k-points) on 16 vCPUs (AMD EPYC), summing to 6.4 min.", "Our DFT code, r²SCAN+U relaxation, 5 runs (spin-polarised): from 24 s (18 atoms, 320 k-points, 8 steps) to 3.4 min (72 atoms, 64 k-points, 9 steps) on 16 vCPUs (AMD EPYC), summing to 7.1 min.", "Our DFT code, r²SCAN+U single point with band energies, 5 runs (18 atoms, 600 k-points, spin-polarised): from 16 s (bands at 9 k-points) to 38 s (bands at 475 k-points) on 16 vCPUs (AMD EPYC), summing to 1.9 min.", "Our DFT code, r²SCAN+U single point with density of states (18 atoms, 144 k-points, 1,152-point k-mesh for the density of states, spin-polarised): 18 s on 16 vCPUs (AMD EPYC).", "Our DFT code, r²SCAN+U+SOC single point with density of states (18 atoms, 144 k-points, 1,152-point k-mesh for the density of states): 40 s on 16 vCPUs (AMD EPYC).", "Our DFT code, r²SCAN+U+SOC single point with band energies (18 atoms, 144 k-points, bands at 16 k-points): 18 s on 16 vCPUs (AMD EPYC).", "Together these used 5.0 vCPU-hours."]}}